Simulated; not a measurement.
{"material": "amorphous SiO₂/largely crystalline HfO₂ with an oxide layer of 75% Sn and 25% Ga", "family": "dipole layers between amorphous silica and largely crystalline hafnia", "design": {"dopant": "Sn", "codopant": "Ga", "share": 25}, "added_cations_1e14_per_cm2": {"Ga": 1.81, "Sn": 5.44}, "method": "Learned potentials made this structure. NEP89 quenched the two films, and PET-MAD relaxed them, and then, with every mass set to 25 u, melted the middle of the stack at 5000 K, held it at 3200 K for 4.5 ps, cooled it to 1400 K in 9 ps and then to 100 K, and relaxed it. r²SCAN at 500 eV (PAW, Γ point, dipole correction) then relaxed it for up to 12 steps, towards 0.12 eV/Å. Atoms tagged 0 stayed where the potentials put them, and those tagged 2 moved as one body. The undoped stacks' and crystalline oxides' values were calculated beforehand in the DFT code, with the same PAW files. A threshold shift is the vacuum step of a blank, which is the same stack with a layer of HfO₂, less this stack's.", "check_against_measurements": "This method missed its check: for six elements, differences between mean shifts were 0.32 V off, where 0.25 was allowed and predicting no change gives 0.44. That supports a large change's direction, and not its size. The other quantities are unchecked. No measured shift was compared for Ga. No measured shift was compared for Sn.", "limits": "There is no silicon channel, gate metal or fixed charge, and the layer was put at the interface by hand. The potentials have no explicit long-range electrostatics. PET-MAD's energies favour large dipoles more than r²SCAN's do, so it probably exaggerates differences between layers. The slab's free faces can set its gap. The melt's height is fixed by an assumed volume for each oxide, which the added thickness mostly repeats.", "note": "This is one small glass. Its step scatters from glass to glass by 0.6 to 1.2 V, depending on the layer, so only the mean of many is a prediction. A state's shares are as the DFT code divides it among the atoms, and another division would give other shares.", "zero_of_the_shifts": "The blank only adds HfO₂ to HfO₂, which should shift nothing, yet its vacuum step lies 0.26 ± 0.05 V from that of the stack with no layer, for an unknown cause. So the zero of these shifts is unsure by about that much, and those from the blank were mostly more negative than the measured ones.", "threshold_shift_of_all_cells_V": {"mean": 0.114, "standard_error": 0.069, "cells": 120, "mean_from_the_stack_with_no_layer": 0.375}, "r2SCAN": {"vacuum_step_hafnia_less_silica_eV": -1.722, "slab_gap_eV": 2.863, "highest_filled_state_shares": {"O": 0.96, "Si": 0.0, "Hf": 0.04, "Ga": 0.0, "Sn": 0.0}, "lowest_empty_state_shares": {"O": 0.58, "Si": 0.02, "Hf": 0.03, "Ga": 0.02, "Sn": 0.36}, "threshold_shift_V": -0.14, "largest_force_left_eV_per_angstrom": 0.162, "dopants": {"Ga": {"effective_coordination_number": 4.39, "oxygen_bond_angstrom": 1.887, "share_of_its_oxygens_on_Si": 0.5, "share_of_its_oxygens_on_Hf": 0.25}, "Sn": {"effective_coordination_number": 4.9, "oxygen_bond_angstrom": 2.032, "share_of_its_oxygens_on_Si": 0.22, "share_of_its_oxygens_on_Hf": 0.61}}, "Si_O_Si_bridges": 43, "oxygens_on_one_Si": 10, "O_O_bonds": 0}, "structure_from_the_learned_potentials": {"cell_angstrom": [10.5, 10.5, 29.0], "elements": "O O O O Si O Si O O O O O Si O O Si Si Si O Si Si O O O Si O Si O O Si O O O Si O O O O O Si Si O O Si O O O O O Si Si O O O O O O Si Si O Si O O O Si Si O O Si O O Si O Hf Hf O O O O O O O O O O O O Hf O O Hf Hf O O O Hf Hf O O Hf O Hf Hf O Hf Hf Hf Hf O O Hf O Hf O O O O O O O O O O Hf O O O O Hf Hf Hf Hf O O O O Hf O Hf O O Hf O O Ga Sn O O Sn O O Sn O O O O O O O O O O Ga O Sn Sn Sn", "tags": "01001111001000010100011011110001001000001110110010001011111100011010110121211222221112211222122211121112112111222212111121112122211212222221211111111111111111111111111", "positions_angstrom": [[7.958, 3.794, 7.596], [6.292, 8.552, 9.945], [5.118, 6.359, 5.296], [9.864, 5.05, 6.045], [2.818, 9.792, 9.528], [0.713, 2.905, 9.646], [3.524, 4.275, 10.913], [6.751, 10.041, 12.073], [9.252, 0.925, 7.747], [0.346, 1.408, 5.614], [4.74, 3.355, 11.526], [6.62, 9.999, 7.61], [1.799, 3.466, 8.558], [5.679, 4.941, 7.384], [5.818, 0.955, 5.437], [10.304, 1.232, 13.19], [1.825, 1.175, 6.292], [6.409, 8.544, 11.581], [1.164, 7.209, 6.503], [4.845, 2.131, 5.987], [5.746, 4.946, 5.752], [6.483, 3.555, 9.646], [7.088, 2.207, 11.889], [1.703, 10.051, 6.297], [0.919, 1.459, 10.363], [4.988, 8.305, 12.26], [8.149, 6.034, 11.631], [7.049, 4.84, 11.834], [5.318, 7.782, 7.625], [0.31, 5.913, 7.077], [3.46, 8.271, 5.951], [2.193, 4.097, 11.841], [8.858, 8.914, 8.776], [5.643, 9.071, 8.559], [2.363, 9.02, 10.931], [2.117, 8.838, 8.376], [7.311, 4.863, 5.287], [4.976, 3.59, 5.235], [1.847, 2.175, 7.58], [2.095, 8.552, 6.777], [9.354, 7.471, 9.351], [3.106, 0.151, 15.648], [7.935, 0.614, 10.027], [9.296, 1.217, 6.118], [4.336, 5.589, 13.9], [3.16, 3.823, 9.364], [4.357, 10.012, 8.877], [9.771, 6.56, 8.102], [8.325, 6.449, 10.062], [6.4, 3.652, 8.068], [5.002, 7.804, 6.025], [8.697, 2.614, 5.542], [0.004, 7.875, 10.412], [8.28, 0.032, 5.568], [10.451, 0.242, 9.895], [9.058, 0.456, 12.509], [4.121, 5.783, 10.913], [9.079, 0.01, 9.062], [7.721, 0.738, 11.637], [0.465, 8.41, 13.024], [6.719, 10.214, 5.972], [3.318, 1.574, 5.714], [5.481, 2.404, 7.498], [0.628, 1.813, 11.913], [1.796, 1.038, 15.26], [8.514, 4.124, 6.099], [2.37, 0.82, 9.913], [6.064, 8.851, 5.348], [6.333, 3.496, 11.247], [7.462, 7.434, 12.169], [1.253, 4.799, 7.809], [1.089, 8.161, 11.559], [6.283, 2.41, 21.941], [6.141, 7.685, 18.34], [7.747, 2.408, 23.333], [2.983, 8.057, 14.073], [7.642, 4.129, 19.442], [1.029, 5.91, 21.944], [1.03, 9.415, 21.94], [1.032, 2.413, 21.95], [9.005, 9.423, 21.743], [3.794, 7.664, 23.7], [4.893, 4.092, 20.113], [4.908, 0.554, 19.986], [10.0, 2.441, 18.222], [6.6, 4.156, 23.763], [3.757, 9.424, 21.744], [8.729, 9.372, 19.627], [7.542, 7.61, 19.917], [3.792, 4.162, 23.71], [5.17, 7.658, 22.234], [7.752, 5.907, 23.332], [2.425, 5.028, 17.289], [1.355, 7.663, 23.753], [9.008, 2.411, 21.751], [5.164, 0.66, 22.233], [3.613, 2.432, 19.626], [7.611, 1.47, 17.093], [4.706, 9.424, 17.853], [10.414, 0.663, 22.235], [7.66, 6.318, 17.764], [6.179, 4.146, 17.891], [3.461, 9.426, 19.587], [6.605, 7.658, 23.759], [3.639, 5.844, 19.651], [0.925, 0.702, 18.515], [7.752, 9.412, 23.33], [6.219, 0.574, 18.264], [10.11, 0.664, 20.119], [10.094, 7.689, 20.022], [2.502, 5.91, 23.33], [6.279, 9.41, 21.944], [2.5, 2.412, 23.338], [9.04, 4.162, 23.707], [10.25, 7.294, 15.98], [1.348, 0.66, 23.762], [10.126, 4.16, 20.123], [7.767, 6.144, 14.761], [4.857, 7.769, 20.033], [2.056, 7.77, 16.346], [9.039, 0.66, 23.708], [1.296, 5.641, 14.151], [5.477, 4.36, 16.095], [8.782, 5.984, 19.636], [6.597, 0.66, 23.759], [10.05, 9.476, 18.118], [3.79, 0.663, 23.706], [1.351, 4.164, 23.765], [10.417, 7.663, 22.231], [8.718, 2.456, 19.754], [0.791, 7.86, 17.956], [10.416, 4.16, 22.239], [7.295, 9.34, 18.1], [9.007, 5.913, 21.747], [9.044, 7.664, 23.7], [3.759, 5.908, 21.747], [2.501, 9.415, 23.328], [3.757, 2.415, 21.752], [5.164, 4.157, 22.238], [0.087, 4.104, 16.266], [6.281, 5.906, 21.948], [9.235, 2.344, 16.248], [2.039, 9.569, 18.132], [5.142, 2.393, 18.153], [0.847, 5.202, 12.327], [9.028, 5.738, 16.265], [5.385, 7.647, 16.116], [2.412, 0.679, 19.979], [3.73, 6.883, 12.525], [2.336, 2.553, 14.915], [9.581, 5.538, 12.222], [0.924, 4.113, 18.42], [8.087, 3.98, 16.685], [0.618, 1.09, 16.422], [0.978, 0.42, 13.994], [9.626, 2.229, 14.289], [2.095, 2.403, 18.22], [1.836, 6.71, 11.764], [10.267, 5.882, 18.183], [7.572, 0.772, 19.756], [2.378, 4.285, 19.85], [2.369, 7.39, 19.28], [1.121, 7.575, 14.584], [5.118, 5.865, 18.28], [5.858, 5.945, 15.054], [3.694, 8.775, 15.902], [1.986, 4.366, 15.493]]}, "structure_after_r2SCAN": {"cell_angstrom": [10.5, 10.5, 29.0], "elements": "O O O O Si O Si O O O O O Si O O Si Si Si O Si Si O O O Si O Si O O Si O O O Si O O O O O Si Si O O Si O O O O O Si Si O O O O O O Si Si O Si O O O Si Si O O Si O O Si O Hf Hf O O O O O O O O O O O O Hf O O Hf Hf O O O Hf Hf O O Hf O Hf Hf O Hf Hf Hf Hf O O Hf O Hf O O O O O O O O O O Hf O O O O Hf Hf Hf Hf O O O O Hf O Hf O O Hf O O Ga Sn O O Sn O O Sn O O O O O O O O O O Ga O Sn Sn Sn", "tags": "01001111001000010100011011110001001000001110110010001011111100011010110121211222221112211222122211121112112111222212111121112122211212222221211111111111111111111111111", "positions_angstrom": [[7.958, 3.794, 7.596], [6.197, 8.539, 9.999], [5.118, 6.359, 5.296], [9.864, 5.05, 6.045], [2.829, 9.804, 9.499], [0.677, 2.912, 9.595], [3.526, 4.247, 10.929], [6.649, 10.052, 12.077], [9.252, 0.925, 7.747], [0.346, 1.408, 5.614], [4.751, 3.351, 11.556], [6.62, 9.999, 7.61], [1.799, 3.466, 8.558], [5.679, 4.941, 7.384], [5.818, 0.955, 5.437], [10.288, 1.237, 13.071], [1.825, 1.175, 6.292], [6.501, 8.497, 11.618], [1.164, 7.209, 6.503], [4.845, 2.131, 5.987], [5.746, 4.946, 5.752], [6.474, 3.573, 9.651], [7.101, 2.228, 11.878], [1.703, 10.051, 6.297], [0.892, 1.461, 10.29], [5.334, 7.858, 12.537], [8.178, 6.041, 11.573], [6.997, 4.916, 11.837], [5.318, 7.782, 7.625], [0.31, 5.913, 7.077], [3.46, 8.271, 5.951], [2.205, 4.099, 11.867], [8.858, 8.914, 8.776], [5.643, 9.071, 8.559], [2.427, 8.999, 10.895], [2.117, 8.838, 8.376], [7.311, 4.863, 5.287], [4.976, 3.59, 5.235], [1.847, 2.175, 7.58], [2.095, 8.552, 6.777], [9.319, 7.456, 9.328], [3.173, 0.252, 15.408], [7.904, 0.581, 10.024], [9.296, 1.217, 6.118], [3.98, 5.589, 14.05], [3.152, 3.798, 9.388], [4.357, 10.012, 8.877], [9.771, 6.56, 8.102], [8.292, 6.386, 9.98], [6.4, 3.652, 8.068], [5.002, 7.804, 6.025], [8.697, 2.614, 5.542], [-0.005, 7.868, 10.342], [8.28, 0.032, 5.568], [10.445, 0.22, 9.865], [9.02, 0.42, 12.475], [4.138, 5.754, 10.934], [9.06, 0.004, 9.052], [7.669, 0.728, 11.627], [0.454, 8.484, 12.886], [6.719, 10.214, 5.972], [3.318, 1.574, 5.714], [5.481, 2.404, 7.498], [0.55, 1.87, 11.802], [1.89, 1.178, 15.025], [8.514, 4.124, 6.099], [2.352, 0.82, 9.888], [6.064, 8.851, 5.348], [6.338, 3.526, 11.25], [7.782, 7.576, 12.038], [1.253, 4.799, 7.809], [1.091, 8.176, 11.452], [6.291, 2.476, 21.604], [6.204, 7.761, 18.029], [7.756, 2.473, 22.996], [2.987, 8.225, 13.842], [7.688, 4.268, 19.109], [1.038, 5.976, 21.607], [1.038, 9.48, 21.604], [1.041, 2.479, 21.613], [9.014, 9.489, 21.406], [3.802, 7.73, 23.363], [4.937, 4.131, 19.746], [4.925, 0.617, 19.699], [10.128, 2.537, 17.988], [6.608, 4.222, 23.426], [3.765, 9.49, 21.407], [8.736, 9.462, 19.316], [7.575, 7.708, 19.612], [3.8, 4.228, 23.373], [5.178, 7.724, 21.897], [7.761, 5.973, 22.995], [2.655, 5.117, 17.097], [1.363, 7.729, 23.416], [9.016, 2.477, 21.414], [5.172, 0.726, 21.896], [3.605, 2.497, 19.314], [7.645, 2.041, 17.363], [4.712, 9.476, 17.572], [10.422, 0.729, 21.898], [7.825, 6.576, 17.435], [6.255, 4.037, 17.594], [3.461, 9.436, 19.28], [6.614, 7.724, 23.422], [3.714, 5.879, 19.248], [0.971, 0.784, 18.226], [7.761, 9.478, 22.992], [6.225, 0.676, 18.116], [10.112, 0.746, 19.787], [10.145, 7.78, 19.682], [2.51, 5.976, 22.992], [6.288, 9.475, 21.607], [2.509, 2.477, 23.001], [9.048, 4.228, 23.37], [10.23, 7.528, 15.714], [1.356, 0.726, 23.425], [10.147, 4.268, 19.783], [7.691, 6.279, 14.447], [4.888, 7.809, 19.696], [2.119, 7.758, 16.116], [9.048, 0.726, 23.371], [1.25, 5.748, 14.045], [5.609, 4.33, 15.774], [8.842, 6.056, 19.295], [6.605, 0.726, 23.422], [10.071, 9.582, 17.812], [3.798, 0.729, 23.369], [1.36, 4.23, 23.428], [10.426, 7.729, 21.894], [8.702, 2.501, 19.374], [0.8, 7.956, 17.716], [10.424, 4.226, 21.902], [7.303, 9.498, 17.775], [9.015, 5.979, 21.41], [9.052, 7.73, 23.363], [3.768, 5.974, 21.41], [2.509, 9.481, 22.991], [3.765, 2.481, 21.415], [5.173, 4.222, 21.901], [0.351, 4.138, 16.038], [6.289, 5.972, 21.611], [9.422, 2.611, 16.039], [2.064, 9.636, 17.806], [5.061, 2.399, 17.81], [0.84, 5.21, 12.27], [9.034, 5.989, 15.918], [5.361, 7.702, 15.857], [2.435, 0.725, 19.671], [3.656, 6.884, 12.472], [2.462, 2.67, 14.68], [9.576, 5.44, 12.124], [1.013, 4.222, 18.102], [8.251, 4.211, 16.324], [0.69, 1.217, 16.161], [1.033, 0.492, 13.812], [9.623, 2.297, 14.105], [2.153, 2.484, 17.912], [1.806, 6.706, 11.634], [10.364, 5.977, 17.848], [7.569, 0.778, 19.617], [2.417, 4.352, 19.577], [2.425, 7.479, 18.998], [1.138, 7.674, 14.41], [5.305, 5.883, 17.966], [5.807, 6.011, 14.829], [3.7, 8.88, 15.7], [2.362, 4.55, 15.216]]}, "run_times": ["melt and quench of 2 cells with the learned potential PET-MAD, 64 runs (167 atoms): 2,105 to 6,058 s each on 4 vCPUs (AMD EPYC, Intel Xeon).", "r²SCAN relaxation, 128 runs (167 atoms): 113 to 1,350 s each on 16 vCPUs (AMD EPYC, Intel Xeon).", "HSE06 single point, 4 runs (167 atoms): 551 to 1,048 s each on 16 vCPUs (Intel Xeon)."]}